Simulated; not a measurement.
{"formula": "SrAg2Au", "space_group": "Cmcm", "property": "relaxed structure and formation energy", "method": {"name": "r²SCAN", "program": "dft", "known_error": "On alloys and other crystals with few anions or none in our tests, it missed measured formation enthalpies by 0.05 eV per atom and volumes by 1.5% on average. Its competing phases and elements may have used any of our builds. Put on one zero, their energies agreed within 0.13 meV per atom in nine of ten, but about one magnetic run in fifty ended in another state."}, "notes": ["A learned potential took the relaxation's first steps, and DFT finished it. No distortion of lower symmetry was looked for, except any that an order of spins or orbitals brings, so the crystal may be unstable against one.", "The values with spin–orbit coupling rest on a further run, with no atom moved. All the others leave it out.", "The hull is built from a list of measured and predicted phases of these elements, in the same method. Most of those were relaxed by a learned potential and then loosely by DFT, which in a few left the potential's cell as it was.", "In our tests the cohesive energies of 22 transition metals missed by 0.4 eV per atom on average, and a compound carries its elements' errors in proportion.", "The states at the Fermi level are averaged over about 0.1 eV.", "The formation energy is relative to fcc Sr (ferromagnetic in r²SCAN, unlike the real metal; the moments lower that metal by about 8 meV per Sr atom), fcc Ag and fcc Au.", "Our list of phases has no other structure of this formula, so none was compared."], "structure": {"cell": {"a": 4.655, "b": 10.626, "c": 7.451}, "sites": [["Sr", "4c", 0, 0.0815, 0.25], ["Ag", "8f", 0, 0.3731, 0.0599], ["Au", "4c", 0, 0.7885, 0.25]], "relaxed_in": "r²SCAN", "before_relaxation": {"source": "a calculated one from the Alexandria database", "space_group": "Cmcm", "cell": {"a": 4.657, "b": 10.719, "c": 7.636}, "sites": [["Sr", "4c", 0, 0.0789, 0.25], ["Ag", "8f", 0, 0.3723, 0.0598], ["Au", "4c", 0, 0.7859, 0.25]]}}, "values": {"formation_energy_eV_per_atom": -0.397, "energy_above_hull_meV_per_atom": 35, "cohesive_energy_eV_per_atom": 3.14, "band_gap_eV": 0.0, "states_at_fermi_level_per_eV_per_atom": 0.31, "unenhanced_sommerfeld_coefficient_mJ_per_K2_per_mol_of_atoms": 0.73, "density_g_per_cm3": 9.02, "volume_Å3_per_atom": 23.03, "magnetic_order": "none", "formation_energy_with_spin_orbit_eV_per_atom": -0.393, "band_gap_with_spin_orbit_eV": 0.0, "states_at_fermi_level_with_spin_orbit_per_eV_per_atom": 0.31, "dimensions_of_bonding": 3, "is_polar": false, "nearest_neighbours_Å": {"Ag–Ag": 2.83, "Ag–Au": 2.87, "Sr–Au": 3.11}, "neighbours": {"Sr": "3 Au (1 at 3.11 and 2 at 3.20 Å) and 10 Ag (4 at 3.31, 2 at 3.41 and 4 at 3.51 Å)", "Ag": "2 Ag at 2.83 and 2.84 Å, 3 Au (2 at 2.87 and 1 at 2.88 Å) and 5 Sr (2 at 3.31, 1 at 3.41 and 2 at 3.51 Å)", "Au": "6 Ag (4 at 2.87 and 2 at 2.88 Å) and 3 Sr (1 at 3.11 and 2 at 3.20 Å)"}, "lowest_mixture_of_other_formulas": [{"formula": "SrAg5", "space_group": "P6/mmm", "share_of_atoms": 0.5, "formation_energy_eV_per_atom": -0.181, "structure_is_from": "the Materials Project"}, {"formula": "Sr4Ag3Au5", "space_group": "Pm", "share_of_atoms": 0.333, "formation_energy_eV_per_atom": -0.631, "structure_is_by_analogy": true}, {"formula": "SrAu2", "space_group": "Imma", "share_of_atoms": 0.167, "formation_energy_eV_per_atom": -0.793, "structure_is_from": "the Materials Project"}], "energy_above_that_mixture_meV_per_atom": 35}, "notes_on_the_results": {"notes": ["No lower state came from starting with parallel spins."]}, "run_times": {"relaxation_and_ground_state": ["The learned potential PET-MAD, first guess at the structure, which DFT may not use (8 atoms): 9 s on 4 vCPUs (Intel Xeon).", "r²SCAN single point, 5 runs (8 atoms): from 14 s (192 k-points, light settings) to 36 s (540 k-points) on 4 vCPUs (Intel Xeon), summing to 2.3 min.", "r²SCAN relaxation, 2 runs (8 atoms): 6 s (240 k-points, 3 steps) and 18 s (540 k-points, 4 steps) on 16 vCPUs.", "r²SCAN single point with band energies (8 atoms, 240 k-points, bands at 244 k-points): 24 s on 16 vCPUs (Intel Xeon).", "r²SCAN single point with density of states (8 atoms, 108 k-points, 864-point k-mesh for the density of states): 46 s on 4 vCPUs (Intel Xeon).", "r²SCAN+SOC single point with density of states (8 atoms, 108 k-points, 864-point k-mesh for the density of states): 18 s on 16 vCPUs (AMD EPYC).", "Together these used 30 vCPU-minutes."]}}